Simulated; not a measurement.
{"formula": "C18H12BrNO3", "space_group": "P1", "property": "band gap", "method": {"name": "HSE06, without phonons or spin–orbit coupling, but for the values that name the coupling", "program": "dft", "known_error": ""}, "notes": ["Coordinates of k are in the reciprocal axes of the conventional cell."], "caution": "The crystal's structure or ground state is in some doubt; see the notes after the results.", "values": {"band_gap_eV": 3.24, "gap_type": "direct", "valence_top_at": "zone-boundary point k = (0.5, 0, 0)", "conduction_bottom_at": "zone-boundary point k = (0.5, 0, 0)", "least_direct_gap_eV": 3.24, "band_gap_with_spin_orbit_eV": 3.24}, "structure": {"cell": {"a": 9.63, "b": 9.769, "c": 10.229, "alpha": 110.2, "beta": 98.4, "gamma": 116.11}, "sites": [["C", "1a", 0, 0, 0], ["C", "1a", 0.005, 0.7435, 0.8725], ["C", "1a", 0.081, 0.9234, 0.9394], ["C", "1a", 0.2443, 0.7546, 0.6206], ["C", "1a", 0.2686, 0.7049, 0.4833], ["C", "1a", 0.2745, 0.0841, 0.4517], ["C", "1a", 0.2799, 0.1783, 0.3748], ["C", "1a", 0.3577, 0.4262, 0.9324], ["C", "1a", 0.3388, 0.1667, 0.6066], ["C", "1a", 0.3467, 0.3542, 0.4532], ["C", "1a", 0.3733, 0.8915, 0.7478], ["C", "1a", 0.4104, 0.4367, 0.6082], ["C", "1a", 0.409, 0.3438, 0.6859], ["C", "1a", 0.4213, 0.792, 0.4745], ["C", "1a", 0.484, 0.4298, 0.8548], ["C", "1a", 0.5245, 0.699, 0.9917], ["C", "1a", 0.5319, -0.0136, 0.743], ["C", "1a", 0.5559, 0.9338, 0.6034], ["C", "1a", 0.6011, 0.6206, 0.9251], ["C", "1a", 0.6006, 0.8779, 0.0637], ["C", "1a", 0.6649, 0.1311, 0.8726], ["C", "1a", 0.7159, 0.0269, 0.6028], ["C", "1a", 0.7563, 0.9763, 0.0651], ["C", "1a", 0.7606, 0.7165, 0.9254], ["C", "1a", 0.7739, 0.7456, 0.5132], ["C", "1a", 0.7853, -0.0026, 0.4806], ["C", "1a", 0.7807, 0.5977, 0.4619], ["C", "1a", 0.7965, 0.8384, 0.4328], ["C", "1a", 0.8199, 0.2177, 0.8673], ["C", "1a", 0.8113, 0.5424, 0.3308], ["C", "1a", 0.8287, 0.7834, 0.3022], ["C", "1a", 0.8387, 0.8996, 0.9966], ["C", "1a", 0.8424, 0.1617, 0.7312], ["C", "1a", 0.8358, 0.6362, 0.2512], ["C", "1a", 0.8467, 0.6413, 0.8635], ["C", "1a", 0.9578, 0.1658, 0.5584], ["H", "1a", 0.0589, 0.1563, 0.5303], ["H", "1a", 0.0599, 0.1388, 0.0542], ["H", "1a", 0.0718, 0.685, 0.8289], ["H", "1a", 0.1222, 0.6841, 0.6239], ["H", "1a", 0.2054, 1.0032, 0.9456], ["H", "1a", 0.1649, 0.596, 0.3847], ["H", "1a", 0.2299, 0.3217, 0.8684], ["H", "1a", 0.2208, -0.0534, 0.3919], ["H", "1a", 0.2316, 0.1147, 0.2542], ["H", "1a", 0.3351, 0.0931, 0.6661], ["H", "1a", 0.356, 0.9303, 0.8539], ["H", "1a", 0.3517, 0.4281, 0.3938], ["H", "1a", 0.4402, 0.7528, 0.3692], ["H", "1a", 0.4637, 0.5743, 0.6681], ["H", "1a", 0.5393, 0.3636, 0.8856], ["H", "1a", 0.6426, 0.1718, 0.9761], ["H", "1a", 0.7174, -0.0079, 0.3817], ["H", "1a", 0.7492, 0.7869, 0.6154], ["H", "1a", 0.7618, 0.5257, 0.5245], ["H", "1a", 0.7876, 0.5026, 0.8103], ["H", "1a", 0.82, 0.115, 0.1226], ["H", "1a", 0.8166, 0.4272, 0.2917], ["H", "1a", 0.8482, 0.8566, 0.2403], ["H", "1a", 0.8605, 0.595, 0.1491], ["O", "1a", 0.4158, 0.2783, 0.0496], ["O", "1a", 0.3691, 0.5844, 0.98], ["O", "1a", 0.416, 0.5024, 0.191], ["O", "1a", 0.9234, 0.4003, 0.5919], ["O", "1a", 0.9581, 0.2765, 0.3889], ["O", "1a", 0.9921, 0.233, 0.7121], ["N", "1a", 0.4031, 0.4028, 0.0724], ["N", "1a", 0.9472, 0.295, 0.5103], ["Br", "1a", 0.4922, -0.0201, 0.1599], ["Br", "1a", 1.0044, 0.4054, 0.0373]], "relaxed_in": "r²SCAN+rVV10", "starting_structure": "a measured one from the Crystallography Open Database"}, "ground_state": {"method": "r²SCAN+rVV10", "program": "dft", "energy_above_hull_meV_per_atom": 352, "band_gap_eV": 2.31, "magnetic_order": "none"}, "notes_on_the_results": {"notes": ["The conduction bands are as low at Γ, to within 0.01 eV.", "Spin–orbit coupling doesn't change the gap in r²SCAN on this structure, and so is taken not to change HSE06's.", "The remaining notes are on the crystal's structure and ground state.", "The crystal's relaxation moved far from the starting structure.", "Its volume ends 7% smaller than in the measured structure from which it began. The calculation leaves out thermal and zero-point expansion."]}, "run_times": {"this_property": ["HSE06 single point with band energies (70 atoms, 12 k-points, bands at 6 k-points): 46 s on 32 vCPUs (Intel Xeon).", "r²SCAN single point, 2 runs (70 atoms): 39 s (4×4×4 k-mesh) and 42 s (3×3×3 k-mesh) on 16 vCPUs.", "r²SCAN single point with band energies, 3 runs (70 atoms, 3×3×3 k-mesh): from 37 s (bands at 30 k-points) to 2.6 min (bands at 68 k-points) on 16 vCPUs, summing to 4.3 min.", "r²SCAN+SOC single point with band energies (70 atoms, 3×3×3 k-mesh, with a search for the band edges over many further k-points): 6.6 min on 16 vCPUs (Intel Xeon).", "Together these used 3.7 vCPU-hours.", "Of these, the runs added for a study of the band edges with spin–orbit coupling (methods run: r²SCAN, r²SCAN+SOC) used 3.3 vCPU-hours.", "A calculation may also rest on runs that weren't added for it."]}}